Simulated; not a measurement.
{"title": "A matched pair for the selective deposition of Ru: Ru(EtCp)₂, with SiMe₂(tBu)(NMe₂) as the inhibitor, on Ru(0001) and on SiO₂", "precursor": "Ru(EtCp)₂ [bis(ethylcyclopentadienyl)ruthenium]", "inhibitor": "SiMe₂(tBu)(NMe₂) [(tert-butyl)(dimethylamino)dimethylsilane]", "series": ["Selective deposition: Ru(EtCp)₂ [bis(ethylcyclopentadienyl)ruthenium], after each inhibitor, on two surfaces. The first is bare Ru(0001), and the second is amorphous SiO₂ with 4.1 OH per nm²"], "method": "Plane-wave PAW DFT, on periodic slabs. Learned potentials quenched any glass and proposed the poses and paths, and r²SCAN+rVV10 refined the lowest, so it gives the structures, bond lengths and charges. The other functionals' energies are single points on those structures, with hybrids only where the slab has a gap. A lower pose or path may exist, and only a few sorts of first reaction were searched. On a layer those were up to three sorts at what is left of the surface, and one attack on the inhibitor.", "known_errors": "Such calculations failed our test of whether they predict a measured selectivity. A kinetic rule, which we fixed beforehand, turned their energies into a call of growth on one surface, on the other, or with no selectivity. It was right for 22 of 50 published cases (44%), where always saying “no selectivity” is right for 25. Of the 25 selective cases it got 6 and had 3 backwards, and it called 9 of the other 25 selective. Where all the functionals agreed it was right for 19 of 38. On 24 further cases it got 11, as does that same guess. This tests the slabs, the energies and that rule together, and says nothing of any one energy's accuracy. The simpler comparisons of rates that are given here weren't tested themselves, and neither they nor the methods' agreement should be read as a forecast of whether or where a film grows. Each surface is one small, ideal patch, which is taken to stay as it is. A rate is that of the most reactive site that was found, however scarce, so a face with few such sites can seem as reactive as one with many. Steps, grain boundaries, dirt, later reactions, the precursor's decomposition in the gas and the growth of nuclei are left out, so a ratio of first steps' rates isn't a film's selectivity. This method's transition states missed our check against measurements: r²SCAN+rVV10 put 18 of 19, mostly of small molecules on silicon and metals, lower against the gas than experiments do, and was off by 0.38 eV on average (76% of their mean size, or 3.7 decades in a rate at 250 °C), and rev-vdW-DF2 by 0.30 eV (59%). A second check judged r²SCAN+rVV10's mean errors by pass marks that we fixed beforehand. Its measurements are mostly of small molecules, and its desorptions mostly of weakly bound ones, near 200 K. The 55 free-energy barriers to desorption from metals were 22% off, mostly too high, which passes, but is no better than guessing one value for all (rev-vdW-DF2 was 30% off, mostly too low, and misses). Without Au and Ag r²SCAN+rVV10's error is 32%, which would miss. The 31 on bare oxides and graphite were 18% off, which passes (rev-vdW-DF2 was 29% off, and misses). The 20 prefactors of desorption were 1.5 decades off, mostly too high, which only just passes, but is no better than guessing one value for all. The 16 free-energy barriers to a first reaction on metals were 26% off, mostly too low, which misses (rev-vdW-DF2 was 26% off, mostly too low, and misses). The 14 free-energy barriers to a layer's decomposition on metals were 51% off, mostly too high, which misses, and is no better than guessing one value for all (rev-vdW-DF2 was 50% off, and misses). The worst was four times too high, in a perfect layer that left its fragments no free site, and 3 more layers gave no value. The 10 chances that a precursor reacts at a collision were 4.2 decades off, too high in 8, which misses, and is no better than guessing one value for all (rev-vdW-DF2 was 4.0 decades off, too high in 8, and misses). About half of those references are our estimates from the dose that saturates a face, whereas the calculation is for its best site. The 12 chances that H₂ or CH₄ reacts at a collision with a metal were 1.6 decades off, too high in 12, which passes (rev-vdW-DF2 was 1.0 decades off, too high in 10, and passes). The 43 full layers' densities were 27% off, which misses. On metals the outcome was right for 42 of 43 molecules that react on heating, and 18 of 27 that leave whole, which misses. Another 5 of its slowest cases hadn't ended. No rate was checked for a precursor of Mo, Ru or Hf, on a native oxide, or for any precursor on a layer. The SiO₂ slab isn't in its lowest form. The values here count from the slab as it was prepared, unless they say otherwise.", "definitions": "Energies are electronic ones, in eV, with no zero-point term. A binding energy, a top and a reaction energy count from the surface and the molecule apart, and are negative where they lie lower. A reaction's top is its highest saddle, or what stands in for one, and its products may lie higher still. Its barrier is that top above the whole molecule's bound state, as it's given. No barrier was searched between that state and the gas or a path's start, so the desorption barrier is taken as the binding's size. A reaction's values are those of the site where its path was followed, and its product may lie lower at another. A table of the fastest reaction's rates takes each method's own fastest at each temperature. But on a layer each reaction's way in from the gas was followed too, and gives the top where it's the harder step. A layer's loss counts from the intact layer, with any co-reactant apart. It's that of one of the better-held molecules, so a weaker one may go sooner, and the last ones later. A method that has no value for it is given r²SCAN+rVV10's in the fates. Those and the uptakes are a freshly dosed layer's, before any co-reactant. A star marks what is bound to the surface, and ·H a molecule or ligand that has taken up a hydrogen.", "rates": {"about": "Rates are by transition-state theory, from each named method's energies on r²SCAN+rVV10's structures, with a value for each temperature. The spread is the range of the methods' logarithms. rev-vdW-DF2 and optB88-vdW are close kin, so their agreement shows little. Gases are ideal, with their translation, rigid rotation, symmetry number and spin. Calculated vibrations are r²SCAN+rVV10's harmonic ones, of the whole molecule and of the surface's light atoms that it engages. A small imaginary one counts as real, and any under 50 cm⁻¹ is raised to that. Estimated vibrations come from a rule of ours, which turns a gas's rigid motions into soft vibrations and is fitted to calculated ones, so their prefactors are only typical ones. On 919 calculated states, most of them outside that fit, it misses the free energy's thermal part by 12% on average (about 13-fold in a rate at 280 °C), and by far more with bulky ligands, so it's shifted to match a like calculated state where there is one. For a bulky precursor that is bonded or reacting on an insulator's layer, that shift instead comes from fits of ours to how tightly its structure is held, made on about 4,000 calculated states. With each face left out in turn, they miss those states' thermal part by 5% on average (about threefold in a rate at 250 °C). They're less sure in the most crowded states, and at a top that is no saddle. On a conductor's layer the same fits are used, and are less sure, since they were made on insulators. They're corrected there by half of their mean miss on the clean face, for that precursor or else for others. Every site is taken to cover 0.2 nm², to match the calculated one, to ignore its neighbours and to trap each molecule that strikes it while it's empty. Desorption follows from that by detailed balance. “At once” marks a constant over kT/h, about 10¹³ s⁻¹, where this theory fails and no spread is given. A reaction's rate is how fast an unreacted site is converted for good, if that were its only reaction. A product can fall back until its by-product leaves, or until a further step uses it up, which is assumed to take a second. Only the time that a site spends unreacted is counted, so a rate can exceed that step's. A layer's group that leaves as a molecule counts as lost only once it's in the gas. An H atom that splits off an arriving molecule on a metal is assumed not to return. The rate includes the wait for a molecule, so it can't exceed the collisions, and methods that all reach that limit may still differ on the barrier. Tunnelling, other conformers and a weakly bound molecule's free gliding are left out, so the spread isn't the whole error. These are single steps on an ideal face, and not rates of growth.", "celsius": [150, 250, 350], "pressures_Pa": {"precursor": 10, "inhibitor": 100}}, "surfaces": {"Ru(0001)": {"is": "bare Ru(0001)", "work_function_eV": {"r²SCAN+rVV10": 5.15}}, "SiO₂": {"is": "amorphous SiO₂ with 4.1 OH per nm²", "note": "This is one patch of 1.5 nm² of one glass, whose sites differ from each other and from other patches'. It has strained small rings, and hollows about 5 Å deep.", "slab's_band_edges_from_the_vacuum_eV": {"r²SCAN+rVV10": {"highest_filled": -8.15, "lowest_empty": -1.93}, "HSE06-D3(BJ)": {"highest_filled": -9.09, "lowest_empty": -1.75}}}}, "precursor_on_the_clean_surfaces": {"Ru(0001)": {"cell": "1.01 nm², 64 atoms before the gas, 3×3 k-points and 510 eV", "doubts": ["Some of these results are doubtful; see the notes after them."], "whole_molecule": {"held_by": "3 bonds between its Ru and the face's Ru and 5 bonds between its C and the face's Ru", "shortest_distances_Å": {"its Ru to the face's Ru": 2.56, "its C to the face's Ru": 2.14}, "its_most_stretched_bond": "Ru–C, by 114%", "bader_charge_of_the_bound_molecule_e": -0.38, "binding_energy_eV": {"r²SCAN+rVV10": -3.15, "rev-vdW-DF2": -2.7, "optB88-vdW": -2.62, "spread": "0.53 eV (17%)"}, "vibrations": "calculated", "desorption": {"log10_prefactor_per_second_at_250_C": 18.1, "log10_rate_constant_per_second": {"r²SCAN+rVV10": [-20.3, -13.0, -8.0], "rev-vdW-DF2": [-15.0, -8.6, -4.3], "optB88-vdW": [-14.0, -7.9, -3.7], "spread": [6.3, 5.1, 4.3]}}}, "fastest_reaction_by_r²SCAN+rVV10_at_250_C": {"equation": "Ru(EtCp)₂ → C₁₄H₁₇Ru* + H*, by C–H scission", "doubts": ["Its top is the highest structure on the lowest way through all that DFT's search calculated, and may be no true saddle.", "Some of these results are doubtful; see the notes after them."], "sort": "scission of one of its C–H bonds", "lengths_at_its_top_Å": {"C–H, parting": 1.44}, "bader_charge_of_the_gas's_atoms_at_its_end_e": -0.59, "barrier_eV": {"r²SCAN+rVV10": 0.21, "rev-vdW-DF2": 0.18, "optB88-vdW": 0.22, "spread": "0.04 eV (19%)"}, "reaction_energy_eV": {"r²SCAN+rVV10": -3.94, "rev-vdW-DF2": -3.44, "optB88-vdW": -3.31, "spread": "0.63 eV (16%)"}, "vibrations": "calculated", "log10_prefactor_per_second_at_250_C": 13.0, "notes_on_the_results": {"doubts": ["An approximate top stands in for its transition state, so its rate is rough.", "On its path the molecule comes near its periodic image, so the values include that contact."]}}, "log10_rate_of_the_fastest_reaction_per_site_per_second": {"r²SCAN+rVV10": [4.2, 4.1, 4.1], "rev-vdW-DF2": [4.2, 4.1, 4.1], "optB88-vdW": [4.2, 4.1, 4.1], "spread": [0.0, 0.0, 0.0]}, "other_reactions": [{"equation": "Ru(EtCp)₂ → Ru(EtCp)* + EtCp*", "no_result": "DFT followed it, but its top, its product or its rate was unsound, so its values are left out. As calculated it wasn't clearly faster than those that are given, though it might be."}], "notes_on_the_results": {"doubts": ["The bound molecule comes within 2.3 Å of its periodic image, so its energy includes that contact.", "The bound molecule has a bond far longer than in the gas (Ru–C, by 114%), so it's only loosely called whole. Its binding, and the barriers that count from it, are those of a molecule that has already opened or partly come apart."]}}, "SiO₂": "It isn't given here."}, "inhibitor_on_the_clean_surfaces": {"Ru(0001)": {"cell": "1.01 nm², 64 atoms before the gas, 3×3 k-points and 510 eV", "whole_molecule": {"held_by": "1 bond between its N and the face's Ru", "shortest_distances_Å": {"its N to the face's Ru": 2.41}, "its_most_stretched_bond": "Si–N, by 5%", "bader_charge_of_the_bound_molecule_e": 0.03, "binding_energy_eV": {"r²SCAN+rVV10": -1.36, "rev-vdW-DF2": -0.98, "optB88-vdW": -1.03, "spread": "0.38 eV (28%)"}, "vibrations": "calculated", "desorption": {"log10_prefactor_per_second_at_250_C": 19.8, "log10_rate_constant_per_second": {"r²SCAN+rVV10": [3.9, 7.0, 9.0], "rev-vdW-DF2": [8.5, 10.7, 12.2], "optB88-vdW": [7.9, 10.2, 11.7], "spread": [4.6, 3.7, 3.2]}}}, "fastest_reaction_by_r²SCAN+rVV10_at_250_C": {"equation": "SiMe₂(tBu)(NMe₂) → C₈H₂₀NSi* + H*, by C–H scission", "doubts": ["Some of these results are doubtful; see the notes after them."], "sort": "scission of one of its C–H bonds", "lengths_at_its_top_Å": {"C–H, parting": 1.43}, "bader_charge_of_the_gas's_atoms_at_its_end_e": -0.6, "barrier_eV": {"r²SCAN+rVV10": 0.33, "rev-vdW-DF2": 0.36, "optB88-vdW": 0.47, "spread": "0.14 eV (42%)"}, "top_eV": {"r²SCAN+rVV10": -1.03, "rev-vdW-DF2": -0.62, "optB88-vdW": -0.57, "spread": "0.46 eV (45%)"}, "reaction_energy_eV": {"r²SCAN+rVV10": -2.22, "rev-vdW-DF2": -1.76, "optB88-vdW": -1.65, "spread": "0.57 eV (26%)"}, "vibrations": "calculated", "log10_prefactor_per_second_at_250_C": 12.6, "notes_on_the_results": {"doubts": ["Its reaction energy is that of a lower form of the product, to which no way was calculated."]}}, "log10_rate_of_the_fastest_reaction_per_site_per_second": {"r²SCAN+rVV10": [5.3, 5.3, 5.2], "rev-vdW-DF2": [5.3, 4.6, 3.6], "optB88-vdW": [5.2, 4.1, 3.2], "spread": [0.1, 1.2, 2.0]}, "other_reactions": [{"equation": "SiMe₂(tBu)(NMe₂) → SiMe₂(tBu)* + NMe₂*", "doubts": ["Some of these results are doubtful; see the notes after them."], "r²SCAN+rVV10": {"reaction_energy_eV": -2.34}, "notes_on_the_results": {"doubts": ["On its path the molecule comes near its periodic image, so the values include that contact.", "A path with a saddle 1.21 eV lower was passed over, for its poorer product or its other stages.", "Its reaction energy is that of a lower form of the product, to which no way was calculated."]}}]}, "SiO₂": {"cell": "1.45 nm², 101 atoms before the gas, 1×1 k-points and 540 eV", "whole_molecule": {"held_by": "1 hydrogen bond between its N and the face's H", "shortest_distances_Å": {"its N to the face's H": 1.64}, "its_most_stretched_bond": "Si–N, by 4%", "bader_charge_of_the_bound_molecule_e": 0.11, "binding_energy_eV": {"r²SCAN+rVV10": -1.06, "rev-vdW-DF2": -1.01, "optB88-vdW": -1.28, "HSE06-D3(BJ)": -1.14, "ωB97M-V": -1.05, "spread": "0.27 eV (25%)"}, "vibrations": "calculated", "desorption": {"log10_prefactor_per_second_at_250_C": 19.4, "log10_rate_constant_per_second": {"r²SCAN+rVV10": [7.9, 10.1, 11.6], "rev-vdW-DF2": [8.5, 10.6, 12.0], "optB88-vdW": [5.2, 7.9, 9.8], "HSE06-D3(BJ)": [6.9, 9.3, 10.9], "ωB97M-V": [8.0, 10.2, 11.7], "spread": [3.3, 2.7, 2.2]}}}, "fastest_reaction_by_r²SCAN+rVV10_at_250_C": {"equation": "O–H* + SiMe₂(tBu)(NMe₂) → O–SiMe₂(tBu)* + HNMe₂", "doubts": ["Some of these results are doubtful; see the notes after them."], "sort": "exchange of its NMe₂ with the face's O–H", "lengths_at_its_top_Å": {"O–H, parting": 1.69, "H–N, forming": 1.04, "Si–O, forming": 2.39}, "barrier_eV": {"r²SCAN+rVV10": 0.76, "rev-vdW-DF2": 0.72, "optB88-vdW": 0.71, "HSE06-D3(BJ)": 0.81, "ωB97M-V": 0.7, "spread": "0.11 eV (14%)"}, "top_eV": {"r²SCAN+rVV10": -0.3, "rev-vdW-DF2": -0.29, "optB88-vdW": -0.57, "HSE06-D3(BJ)": -0.33, "ωB97M-V": -0.35, "spread": "0.28 eV (93%)"}, "reaction_energy_with_the_by_product_in_the_gas_eV": {"r²SCAN+rVV10": -1.12, "rev-vdW-DF2": -1.01, "optB88-vdW": -1.21, "HSE06-D3(BJ)": -1.19, "ωB97M-V": -1.14, "spread": "0.20 eV (18%)"}, "desorption_barrier_of_the_by_product_eV": {"r²SCAN+rVV10": 0.4, "rev-vdW-DF2": 0.34, "optB88-vdW": 0.49, "HSE06-D3(BJ)": 0.4, "ωB97M-V": 0.41, "spread": "0.15 eV (37%)"}, "vibrations": "calculated", "log10_prefactor_per_second_at_250_C": 12.0, "notes_on_the_results": {"doubts": ["Another proposed path, which might be lower, came to nothing in DFT."]}}, "log10_rate_of_the_fastest_reaction_per_site_per_second": {"r²SCAN+rVV10": [-0.4, -0.8, -1.0], "rev-vdW-DF2": [-0.6, -1.0, -1.2], "optB88-vdW": [2.4, 1.8, 1.1], "HSE06-D3(BJ)": [-0.2, -0.6, -0.9], "ωB97M-V": [0.1, -0.4, -0.7], "spread": [3.0, 2.8, 2.3]}}}, "inhibitor_layers": {"Ru(0001)": {"form": "a layer of SiC₈H₂₀N from SiMe₂(tBu)(NMe₂), held by C–Ru and N–Ru bonds (SiMe₂(tBu)(NMe₂) → SiC₈H₂₀N* + ½ H₂)", "molecules_in_the_cell": 3, "molecules_per_nm2": 1.9, "height_Å": 6.8, "bonds_to_the_face": {"C–Ru": {"for_each_molecule": 2.0, "mean_Å": 2.25}, "N–Ru": {"for_each_molecule": 1.0, "mean_Å": 2.37}}, "share_of_the_face_hidden_from_above": 0.89, "widest_opening_from_above_Å": 1.7, "widest_opening_with_one_missing_Å": 6.9, "energy_of_adding_the_first_eV": {"r²SCAN+rVV10": -1.62, "rev-vdW-DF2": -1.28, "optB88-vdW": -1.25, "spread": "0.37 eV (23%)"}, "loss_by_heat": {"equation": "C₈H₂₀NSi* → CH₂* + C₇H₁₈NSi*", "doubts": ["Only the scission of one of each molecule's Si–C bonds was searched. Its other bonds may part far sooner.", "Some of these results are doubtful; see the notes after them."], "top_eV": {"r²SCAN+rVV10": 0.5, "rev-vdW-DF2": 0.49, "optB88-vdW": 0.53, "spread": "0.04 eV (8%)"}, "reaction_energy_eV": {"r²SCAN+rVV10": 0.22, "rev-vdW-DF2": 0.26, "optB88-vdW": 0.34, "spread": "0.12 eV (55%)"}, "vibrations": "calculated and estimated", "log10_rate_of_crossing_its_top_per_molecule_per_second": {"r²SCAN+rVV10": [7.0, 8.2, 8.9], "rev-vdW-DF2": [7.2, 8.3, 9.0], "optB88-vdW": [6.6, 7.8, 8.7], "spread": [0.6, 0.5, 0.3]}, "notes_on_the_results": {"doubts": ["By r²SCAN+rVV10 at 250 °C its product mostly falls back, so its rate of crossing is an upper limit on its decomposing by this path.", "In C₈H₂₀NSi* → CH₂* + C₇H₁₈NSi* nothing was followed to the gas. Its products lie where the path ended, which may be far above their lowest places. So the molecule may decompose nearly as fast as it crosses that top."]}}}, "SiO₂": {"form": "a layer of SiC₆H₁₅ from SiMe₂(tBu)(NMe₂), held by Si–O bonds, in place of some of the face's H (SiMe₂(tBu)(NMe₂) + H* → SiC₆H₁₅* + C₂H₇N)", "molecules_in_the_cell": 3, "molecules_per_nm2": 2.1, "height_Å": 4.3, "bonds_to_the_face": {"Si–O": {"for_each_molecule": 1.0, "mean_Å": 1.68}}, "share_of_the_face_hidden_from_above": 0.77, "widest_opening_from_above_Å": 5.0, "widest_opening_with_one_missing_Å": 5.1, "face's_protons_left_in_the_cell": {"O–H": 3}, "energy_of_adding_the_first_eV": {"r²SCAN+rVV10": -1.19, "rev-vdW-DF2": -1.12, "optB88-vdW": -1.3, "HSE06-D3(BJ)": -1.28, "ωB97M-V": -1.2, "spread": "0.18 eV (15%)"}, "loss_by_heat": {"equation": "C₆H₁₅OSi* + H* → C₆H₁₆OSi", "doubts": ["Some of these results are doubtful; see the notes after them."], "top_eV": {"rev-vdW-DF2": 1.25, "optB88-vdW": 1.28, "HSE06-D3(BJ)": 1.42}, "reaction_energy_with_the_by_product_in_the_gas_eV": {"r²SCAN+rVV10": 2.5, "rev-vdW-DF2": 2.22, "optB88-vdW": 2.57, "HSE06-D3(BJ)": 2.59, "ωB97M-V": 2.55, "spread": "0.37 eV (15%)"}, "vibrations": "calculated", "log10_rate_per_molecule_per_second": {"r²SCAN+rVV10": [-8.5, -3.1, 0.6], "rev-vdW-DF2": [-5.1, -0.4, 2.7], "optB88-vdW": [-9.4, -3.8, 0.0], "HSE06-D3(BJ)": [-9.6, -4.0, -0.2], "ωB97M-V": [-9.1, -3.5, 0.2], "spread": [4.5, 3.6, 2.9]}, "notes_on_the_results": {"doubts": ["The layer is crowded, in that its weakest molecule gains 0.4 eV less than a lone one in r²SCAN+rVV10. Any one molecule's loss can relieve that, so a fast loss may only thin the layer."]}}}}, "precursor_on_a_full_layer": {"Ru(0001)": {"note": "These take the layer as given, though r²SCAN+rVV10 doesn't show it to stay at 150 or 250 or 350 °C.", "cell": "1.57 nm², with 190 atoms in the slab and its layer, 2×2 k-points and a cutoff of 510 eV", "not_searched": ["The clean face's reaction Ru(EtCp)₂ → Ru(EtCp)* + EtCp* wasn't searched here."], "whole_molecule": {"held_by": "no bond or hydrogen bond, going by distances", "shortest_distances_Å": {"its H to an inhibitor's H": 2.04}, "height_of_its_Ru_above_the_undisturbed_layer's_highest_heavy_atom_Å": 1.0, "bader_charge_of_the_bound_molecule_e": 0.0, "binding_energy_eV": {"r²SCAN+rVV10": -0.86, "rev-vdW-DF2": -0.75, "optB88-vdW": -1.06, "spread": "0.31 eV (36%)"}, "vibrations": "estimated", "desorption": {"log10_prefactor_per_second_at_250_C": 18.2, "log10_rate_constant_per_second": {"r²SCAN+rVV10": [9.3, 11.1, 12.2], "rev-vdW-DF2": [10.6, 12.1, 13.1], "optB88-vdW": [7.0, 9.2, 10.6], "spread": [3.6, 2.9, 2.5]}}}, "fastest_reaction_by_r²SCAN+rVV10_at_250_C": {"equation": "Ru(EtCp)₂ → C₁₄H₁₇Ru* + H*, by C–H scission", "doubts": ["Some of these results are doubtful; see the notes after them."], "sort": "scission of one of its C–H bonds", "lengths_at_its_top_Å": {"C–H, parting": 1.5}, "barrier_eV": {"r²SCAN+rVV10": 1.96, "rev-vdW-DF2": 2.24, "optB88-vdW": 2.24, "spread": "0.28 eV (14%)"}, "reaction_energy_eV": {"r²SCAN+rVV10": 0.35, "rev-vdW-DF2": 0.8, "optB88-vdW": 0.48, "spread": "0.45 eV (129%)"}, "vibrations": "estimated", "log10_prefactor_per_second_at_250_C": 12.0, "notes_on_the_results": {"doubts": ["By r²SCAN+rVV10 at 250 °C its H could return within a second, so its rate holds only if that H is carried off.", "Its saddle wasn't followed down to the reactants and the products.", "The search moved inhibitors by up to 3.2 Å across the face, and the energies include that. No barrier to those moves was calculated, so the layer may block more than this shows."]}}, "log10_rate_of_the_fastest_reaction_per_site_per_second": {"r²SCAN+rVV10": [-14.2, -12.0, -10.4], "rev-vdW-DF2": [-18.8, -15.7, -13.5], "optB88-vdW": [-15.2, -12.8, -11.1], "spread": [4.6, 3.7, 3.1]}}, "SiO₂": {"note": "These take the layer as given, though r²SCAN+rVV10 doesn't show it to stay at 350 °C.", "cell": "1.45 nm², with 164 atoms in the slab and its layer, 1×1 k-points and a cutoff of 540 eV", "whole_molecule": {"held_by": "no bond or hydrogen bond, going by distances", "shortest_distances_Å": {"its H to the face's O": 2.53}, "height_of_its_Ru_above_the_undisturbed_layer's_highest_heavy_atom_Å": 0.5, "bader_charge_of_the_bound_molecule_e": 0.0, "binding_energy_eV": {"r²SCAN+rVV10": -0.81, "rev-vdW-DF2": -0.77, "optB88-vdW": -1.13, "HSE06-D3(BJ)": -0.89, "ωB97M-V": -0.95, "spread": "0.36 eV (44%)"}, "vibrations": "estimated", "desorption": {"log10_prefactor_per_second_at_250_C": 18.2, "log10_rate_constant_per_second": {"r²SCAN+rVV10": [9.9, 11.5, 12.6], "rev-vdW-DF2": [10.4, 11.9, 12.9], "optB88-vdW": [6.1, 8.4, 10.0], "HSE06-D3(BJ)": [9.0, 10.8, 12.0], "ωB97M-V": [8.3, 10.2, 11.5], "spread": [4.3, 3.5, 2.9]}}}, "log10_rate_of_the_fastest_reaction_per_site_per_second": {"r²SCAN+rVV10": [-21.4, -17.7, -15.2], "rev-vdW-DF2": [-23.6, -19.5, -16.7], "optB88-vdW": [-17.1, -14.3, -12.3], "HSE06-D3(BJ)": [-25.4, -21.0, -17.9], "ωB97M-V": [-21.3, -17.6, -15.1], "spread": [8.3, 6.7, 5.6]}}}, "precursor_on_a_layer_with_one_molecule_missing": {"Ru(0001)": {"note": "These take the layer as given, though r²SCAN+rVV10 doesn't show it to stay at 150 or 250 or 350 °C.", "cell": "1.57 nm², with 160 atoms in the slab and its layer, 2×2 k-points and a cutoff of 510 eV", "doubts": ["Some of these results are doubtful; see the notes after them."], "not_searched": ["No further reaction was searched, since in the learned potential the precursor reacts freely with the face itself."], "whole_molecule": {"held_by": "bonding of its Ru to the face's Ru and bonding of its C to the face's Ru", "shortest_distances_Å": {"its C to the face's Ru": 2.14, "its Ru to the face's Ru": 2.46}, "height_of_its_Ru_above_the_undisturbed_layer's_highest_heavy_atom_Å": -3.6, "bader_charge_of_the_bound_molecule_e": -0.57, "binding_energy_eV": {"r²SCAN+rVV10": -1.77, "rev-vdW-DF2": -1.4, "optB88-vdW": -1.52, "spread": "0.37 eV (21%)"}, "vibrations": "estimated", "desorption": {"log10_prefactor_per_second_at_250_C": 19.6, "log10_rate_constant_per_second": {"r²SCAN+rVV10": [-1.3, 2.7, 5.4], "rev-vdW-DF2": [3.1, 6.3, 8.4], "optB88-vdW": [1.7, 5.1, 7.4], "spread": [4.4, 3.6, 3.0]}}}, "fastest_reaction_by_r²SCAN+rVV10_at_250_C": {"equation": "Ru(EtCp)₂ → C₁₄H₁₇Ru* + H*, by C–H scission", "doubts": ["Some of these results are doubtful; see the notes after them."], "sort": "scission of one of its C–H bonds", "lengths_at_its_top_Å": {"C–H, parting": 1.56}, "barrier_eV": {"r²SCAN+rVV10": 0.35, "rev-vdW-DF2": 0.38, "optB88-vdW": 0.38, "spread": "0.03 eV (9%)"}, "top_eV": {"r²SCAN+rVV10": -1.42, "rev-vdW-DF2": -1.02, "optB88-vdW": -1.14, "spread": "0.40 eV (28%)"}, "reaction_energy_eV": {"r²SCAN+rVV10": -2.19, "rev-vdW-DF2": -1.75, "optB88-vdW": -1.9, "spread": "0.44 eV (20%)"}, "vibrations": "estimated", "log10_prefactor_per_second_at_250_C": 12.5, "notes_on_the_results": {"doubts": ["Its saddle wasn't followed down to the reactants and the products.", "The search moved inhibitors by up to 2.3 Å across the face, and the energies include that. No barrier to those moves was calculated, so the layer may block more than this shows."]}}, "log10_rate_of_the_fastest_reaction_per_site_per_second": {"r²SCAN+rVV10": [4.2, 4.1, 4.1], "rev-vdW-DF2": [4.2, 4.1, 4.1], "optB88-vdW": [4.2, 4.1, 4.1], "spread": [0.0, 0.0, 0.0]}, "notes_on_the_results": {"doubts": ["The search moved inhibitors by up to 2.4 Å across the face, and the energies include that. No barrier to those moves was calculated, so the layer may block more than this shows."]}}, "SiO₂": {"note": "These take the layer as given, though r²SCAN+rVV10 doesn't show it to stay at 350 °C.", "cell": "1.45 nm², with 143 atoms in the slab and its layer, 1×1 k-points and a cutoff of 540 eV", "whole_molecule": {"held_by": "no bond or hydrogen bond, going by distances", "shortest_distances_Å": {"its H to an inhibitor's H": 1.91}, "height_of_its_Ru_above_the_undisturbed_layer's_highest_heavy_atom_Å": -0.9, "bader_charge_of_the_bound_molecule_e": 0.01, "binding_energy_eV": {"r²SCAN+rVV10": -0.9, "rev-vdW-DF2": -0.8, "optB88-vdW": -1.25, "HSE06-D3(BJ)": -0.98, "ωB97M-V": -1.06, "spread": "0.45 eV (50%)"}, "vibrations": "estimated", "desorption": {"log10_prefactor_per_second_at_250_C": 18.2, "log10_rate_constant_per_second": {"r²SCAN+rVV10": [8.8, 10.6, 11.8], "rev-vdW-DF2": [10.1, 11.7, 12.7], "optB88-vdW": [4.7, 7.3, 9.0], "HSE06-D3(BJ)": [7.8, 9.9, 11.2], "ωB97M-V": [7.0, 9.1, 10.6], "spread": [5.4, 4.4, 3.7]}}}, "fastest_reaction_by_r²SCAN+rVV10_at_250_C": {"equation": "O–H* + Ru(EtCp)₂ → O–Ru(EtCp)* + EtCpH", "doubts": ["Its way in between the inhibitors wasn't followed all the way from the gas, and may have a higher point.", "Some of these results are doubtful; see the notes after them."], "sort": "exchange of its EtCp with the face's O–H", "lengths_at_its_top_Å": {"O–H, parting": 2.27, "H–C, forming": 1.12, "Ru–O, forming": 3.0}, "barrier_eV": {"r²SCAN+rVV10": 2.4, "rev-vdW-DF2": 2.35, "optB88-vdW": 2.33, "HSE06-D3(BJ)": 2.73, "ωB97M-V": 2.62, "spread": "0.40 eV (17%)"}, "top_eV": {"r²SCAN+rVV10": 1.5, "rev-vdW-DF2": 1.55, "optB88-vdW": 1.08, "HSE06-D3(BJ)": 1.74, "ωB97M-V": 1.56, "spread": "0.66 eV (44%)"}, "reaction_energy_with_the_by_product_in_the_gas_eV": {"r²SCAN+rVV10": 2.12, "rev-vdW-DF2": 2.17, "optB88-vdW": 1.83, "HSE06-D3(BJ)": 2.2, "ωB97M-V": 2.09, "spread": "0.37 eV (17%)"}, "vibrations": "estimated", "log10_prefactor_per_second_at_250_C": 12.6, "notes_on_the_results": {"doubts": ["Its saddle wasn't followed down to the reactants and the products."]}}, "log10_rate_of_the_fastest_reaction_per_site_per_second": {"r²SCAN+rVV10": [-20.9, -16.9, -14.4], "rev-vdW-DF2": [-21.4, -17.4, -14.9], "optB88-vdW": [-17.3, -13.3, -11.1], "HSE06-D3(BJ)": [-23.3, -19.2, -16.4], "ωB97M-V": [-21.2, -17.5, -14.9], "spread": [6.0, 5.9, 5.3]}, "other_reactions": [{"equation": "O–H* + Ru(EtCp)₂ → O–Ru(EtCp)* + EtCpH, at another place", "r²SCAN+rVV10": {"top_eV": 1.85, "reaction_energy_with_the_by_product_in_the_gas_eV": 1.66}}]}}, "comparison": {"about": "These are calculated steps on ideal slabs, and no forecast of whether or where a film grows, even where the methods agree. A rule that we built on such steps called 22 of 50 published cases of selective deposition rightly (44%), where always saying “no selectivity” gets 25. What follows comes from the same states as the rates above. The precursor's uptake is how often an empty site gains it for at least a second. Where the bound molecule stays that long, every collision is assumed to count, less any that a calculated saddle before that state turns back. Otherwise it's the collisions times the chance of its likeliest reaction that leaves its central atom there. It has a range where a product can fall back or carry that atom off, or where the whole molecule, if it ignored its neighbours, would fill most sites but leaves within a second, as the further step that uses that state up takes a second or no time. Where r²SCAN+rVV10 has a by-product leave within that second, its calculated exit is the further step, and gives no range. By our own criterion the inhibitor stays where a lone molecule takes the layer's form within 100 s at 100 Pa, and then can't return to the gas within a second. A form that loses an H to a metal, or an acidic one to a bare metallic nitride's N or a metal's adsorbed O (whose hop to the metal is assumed), stays instead unless it's over 0.2 eV uphill in free energy, with that H adsorbed or gone as H₂ at 0.1 Pa, and always where we lack the H's energy. The layer is then taken to be complete, unless heat removes one of its molecules, or takes one over the top of a scission on a metal (other than a β hydrogen's), within a second, which may only thin it, and the precursor then has no rate. Nor has it where a form that wouldn't last crosses such a top, or loses one of two fragments other than H, sooner than it returns to the gas. Otherwise, where no form stays the surface is taken to be clean, though a few molecules may still break there, and where only another form does, whose layer wasn't calculated, the precursor has no rate. A layer is full by our own cut-off on what a further molecule gains, and a missing molecule's site is as it was before the inhibitor came. Further bonds, cross-links and reactions of a molecule's leftover ligands are left out, and only a few sorts of loss were searched. A form that has given off a by-product is assumed not to return, though on a hydroxylated oxide it might, by taking a neighbouring OH's proton.", "the_inhibitor's_fate": {"Ru(0001)": {"note": "These leave out a possible way of decomposing, which wasn't searched.", "r²SCAN+rVV10": ["thins or decomposes", "thins or decomposes", "thins or decomposes"], "rev-vdW-DF2": ["thins or decomposes", "thins or decomposes", "thins or decomposes"], "optB88-vdW": ["thins or decomposes", "thins or decomposes", "thins or decomposes"]}, "SiO₂": {"r²SCAN+rVV10": ["stays", "stays", "thins or decomposes"], "rev-vdW-DF2": ["stays", "stays", "thins or decomposes"], "optB88-vdW": ["stays", "stays", "stays"], "HSE06-D3(BJ)": ["stays", "stays", "stays"], "ωB97M-V": ["stays", "stays", "thins or decomposes"]}}, "at_250_C": {"the inhibitor": "By r²SCAN+rVV10, on Ru(0001) the inhibitor thins or decomposes, and on SiO₂ it stays. On Ru(0001) heat breaks up a better-held molecule of the layer in very roughly 10^-8 s (C₈H₂₀NSi* → CH₂* + C₇H₁₈NSi*, +0.2 eV), though its fragments may rejoin. What that leaves can differ from the calculated gap. On SiO₂ one more molecule would still lower the free energy, by about 0.2 eV, so a real layer may be denser, and may block better. On SiO₂ no rate is given for the layer's loss by H₂."}}, "run_times": {"about": "Measured hours of all the calculations that this pair draws on, most of which other records share. A card is a GPU.", "programs": ["dft", "dft", "PET-MAD-S 1.6.0", "dft-python", "simple-dftd3 1.7"], "r²SCAN+rVV10": {"core_hours": 1929.01, "card_hours": 0.26}, "rev-vdW-DF2": {"core_hours": 166.24}, "optB88-vdW": {"core_hours": 177.59}, "HSE06-D3(BJ)": {"core_hours": 66.63, "card_hours": 0.01}, "ωB97M-V": {"core_hours": 407.7, "card_hours": 0.02}, "searches, and other runs": {"core_hours": 553.77, "card_hours": 0.18}}}